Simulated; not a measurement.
{"formula": "AgRe2O2F6", "space_group": "C2/m", "property": "relaxed structure and formation energy", "method": {"name": "r²SCAN", "program": "our DFT code", "known_error": "On oxides and halides in our tests, it missed measured formation enthalpies by 0.07 eV per atom and volumes by 1% on average. Its competing phases and elements may have used any of our builds. Put on one zero, their energies agreed within 0.13 meV per atom in nine of ten, but about one magnetic run in fifty ended in another state."}, "notes": ["A learned potential took the relaxation's first steps, and DFT finished it. No distortion of lower symmetry was looked for, except any that an order of spins or orbitals brings, so the crystal may be unstable against one.", "The values with spin–orbit coupling rest on a further run, with no atom moved. All the others leave it out. In our tests on six compounds, our DFT code and VASP differed by 0.01 eV per atom on average in the coupling's effect on the formation energy.", "The hull is built from a list of measured and predicted phases of these elements, in the same method. Most of those were relaxed by a learned potential and then loosely by DFT, which in a few left the potential's cell as it was.", "In our tests the cohesive energies of 22 transition metals missed by 0.4 eV per atom on average, and a compound carries its elements' errors in proportion.", "The states at the Fermi level are averaged over about 0.1 eV.", "A label such as F1 counts that element's sites, in the structure's order.", "The formation energy is relative to fcc Ag, hcp Re, O₂ molecules and F₂ molecules.", "Our list of phases has no other structure of this formula, so none was compared."], "structure": {"cell": {"a": 11.48, "b": 3.714, "c": 9.212, "beta": 126.8}, "sites": [["Ag", "2a", 0, 0, 0], ["Re", "4i", 0.4424, 0, 0.3324], ["O", "4i", 0.0586, 0, 0.6725], ["F", "4i", 0.2456, 0, 0.119], ["F", "4i", 0.3404, 0, 0.4538], ["F", "4i", 0.4803, 0, 0.8053]], "relaxed_in": "r²SCAN", "before_relaxation": {"source": "a guess, made by putting other elements into another crystal's structure, and relaxing or resizing it with learned potentials", "space_group": "C2/m", "cell": {"a": 10.467, "b": 3.698, "c": 9.287, "beta": 121.26}, "sites": [["Ag", "2a", 0, 0, 0], ["Re", "4i", 0.453, 0, 0.3439], ["O", "4i", 0.0488, 0, 0.6634], ["F", "4i", 0.2595, 0, 0.1416], ["F", "4i", 0.3299, 0, 0.4578], ["F", "4i", 0.4529, 0, 0.7891]]}}, "values": {"formation_energy_eV_per_atom": -1.959, "energy_above_hull_meV_per_atom": 23, "cohesive_energy_eV_per_atom": 4.59, "band_gap_eV": 0.0, "states_at_fermi_level_per_eV_per_atom": 0.23, "unenhanced_sommerfeld_coefficient_mJ_per_K2_per_mol_of_atoms": 0.53, "density_g_per_cm3": 6.61, "volume_Å3_per_atom": 14.29, "magnetic_order": "none", "formation_energy_with_spin_orbit_eV_per_atom": -1.948, "band_gap_with_spin_orbit_eV": 0.0, "states_at_fermi_level_with_spin_orbit_per_eV_per_atom": 0.26, "dimensions_of_bonding": 3, "is_polar": false, "nearest_neighbours_Å": {"Re–O": 1.86, "Re–F": 1.91, "Ag–F": 2.33}, "neighbours": {"Ag": "6 F (2 at 2.33 and 4 at 2.50 Å) [AgF₆ octahedron, angles 84 to 96°]", "Re": "2 O at 1.86 Å, 4 F (1 at 1.91, 1 at 1.93 and 2 at 2.05 Å) and 1 Re at 2.53 Å [ReO₂F₄ octahedron, angles 81 to 104°]", "O": "2 Re at 1.86 Å (178° apart)", "F1": "1 Re at 1.91 Å and 1 Ag at 2.33 Å (Re–F–Ag 147°)", "F2": "2 Re at 2.05 Å (76° apart)", "F3": "1 Re at 1.93 Å and 2 Ag at 2.50 Å"}, "shortest_distances_of_other_pairs_Å": {"Ag–Ag": 3.71, "Ag–Re": 3.96}, "lowest_mixture_of_other_formulas": [{"formula": "ReF4", "space_group": "P-1", "share_of_atoms": 0.39, "formation_energy_eV_per_atom": -2.279, "structure_is_from": "our own calculations"}, {"formula": "ReOF4", "space_group": "C2/c", "share_of_atoms": 0.312, "formation_energy_eV_per_atom": -2.268, "structure_is_from": "the Materials Project"}, {"formula": "Re2O5F", "space_group": "P4/mmm", "share_of_atoms": 0.208, "formation_energy_eV_per_atom": -1.86, "structure_is_from": "our own calculations"}, {"formula": "Ag", "share_of_atoms": 0.091}], "energy_above_that_mixture_meV_per_atom": 23}, "notes_on_the_results": {"notes": ["Through its 6 F, Ag shares edges with 2 Ag, and corners with 6 Re. Through its 2 O and 4 F, Re shares an edge with 1 Re, and corners with 3 Ag and 2 Re (Re–O–Re 178°).", "Weak moments appear on a coarse mesh of k-points, but the finest leaves only a net 0.10 μB in its cell of 11 atoms, which counts as a trace."]}, "run_times": {"relaxation_and_ground_state": ["The learned potential PET-MAD, first guess at the structure, which DFT may not use (11 atoms): 11 s on 4 vCPUs (Intel Xeon).", "Our DFT code, r²SCAN single point, 2 runs (11 atoms): 11 s (180 k-points, light settings) and 15 s (72 k-points, spin-polarised) on 4 vCPUs (Intel Xeon).", "Our DFT code, r²SCAN single point, 23 runs (spin-polarised, light settings): from 5 s (11 atoms, 180 k-points) to 62 s (22 atoms, 120 k-points) on 16 vCPUs, summing to 7.8 min.", "Our DFT code, r²SCAN relaxation, 7 runs (spin-polarised): from 33 s (11 atoms, 240 k-points, 11 steps) to 2.9 min (22 atoms, 378 k-points, 5 steps) on 16 vCPUs (Intel Xeon), summing to 8.9 min.", "Our DFT code, r²SCAN single point with band energies (11 atoms, 375 k-points, bands at 386 k-points): 20 s on 16 vCPUs (Intel Xeon).", "Our DFT code, r²SCAN single point with density of states (11 atoms, 135 k-points, 1,080-point k-mesh for the density of states): 15 s on 16 vCPUs (Intel Xeon).", "Our DFT code, r²SCAN+SOC single point with density of states (11 atoms, 135 k-points, 1,080-point k-mesh for the density of states): 34 s on 16 vCPUs (Intel Xeon).", "Together these used 4.8 vCPU-hours."]}}